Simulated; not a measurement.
{"formula": "Y2Zr2S7", "space_group": "Imm2", "property": "electric field gradients and quadrupole couplings", "method": {"name": "r²SCAN", "program": "dft", "known_error": "In our tests on 74 crystals, 83 quadrupole couplings of various elements lay typically 10% from the measured ones, and within 25% four times in five, though small ones can be far off."}, "notes": ["The gradients are for atoms at rest. Vzz is the tensor's principal value of largest size. A coupling is the size of eQVzz/h, for the isotope's tabulated quadrupole moment Q (Stone, IAEA, INDC(NDS)-0833, 2021). A site's number counts its element's sites in the structure's order."], "caution": "The crystal's structure or ground state is in some doubt; see the notes after the results.", "values": {"sites": {"Y": {"Vzz_1e21_V_per_m2": 9.37, "asymmetry": 0.72}, "Zr1": {"Vzz_1e21_V_per_m2": -4.89, "asymmetry": 0.38, "isotope": "91Zr", "quadrupole_coupling_size_MHz": 20.8, "highest_NQR_line_MHz": 6.08}, "Zr2": {"Vzz_1e21_V_per_m2": -7.67, "asymmetry": 0.08, "isotope": "91Zr", "quadrupole_coupling_size_MHz": 32.6, "highest_NQR_line_MHz": 9.78}, "S1": {"Vzz_1e21_V_per_m2": -5.86, "asymmetry": 0.66, "Vzz_axis": "along b", "isotope": "33S", "quadrupole_coupling_size_MHz": 9.84, "highest_NQR_line_MHz": 5.26}, "S2": {"Vzz_1e21_V_per_m2": -1.77, "asymmetry": 0.5, "Vzz_axis": "at 42° to its shortest bond (to Zr)", "isotope": "33S", "quadrupole_coupling_size_MHz": 2.97, "highest_NQR_line_MHz": 1.55}, "S3": {"Vzz_1e21_V_per_m2": 3.95, "asymmetry": 0.68, "Vzz_axis": "at 13° to its shortest bond (to Zr)", "isotope": "33S", "quadrupole_coupling_size_MHz": 6.63, "highest_NQR_line_MHz": 3.56}, "S4": {"Vzz_1e21_V_per_m2": -5.42, "asymmetry": 0.13, "Vzz_axis": "at 83° to its shortest bond (to Zr)", "isotope": "33S", "quadrupole_coupling_size_MHz": 9.09, "highest_NQR_line_MHz": 4.56}}}, "structure": {"cell": {"a": 3.802, "b": 13.736, "c": 8.365}, "sites": [["Y", "4d", 0, 0.2325, 0], ["Zr", "2a", 0, 0, 0.2576], ["Zr", "2b", 0, 0.5, 0.204], ["S", "2a", 0, 0, 0.926], ["S", "4d", 0, 0.1035, 0.5236], ["S", "4d", 0, 0.319, 0.2962], ["S", "4d", 0, 0.3725, 0.7082]], "relaxed_in": "r²SCAN", "starting_structure": "a calculated one from the Alexandria database"}, "ground_state": {"method": "r²SCAN", "program": "dft", "energy_above_hull_meV_per_atom": 85, "magnetic_order": "none"}, "notes_on_the_results": {"notes": ["By Löwdin's projections, S1's p orbital along the axis of Vzz holds 1.67 electrons, and the two across it 1.53 each on average; S3's p orbital along the axis of Vzz holds 1.52 electrons, and the two across it 1.61 each on average; S4's p orbital along the axis of Vzz holds 1.66 electrons, and the two across it 1.54 each on average. These counts move charge from anions to cations, so they compare only between sites with like neighbours, and to about 0.03 electron. In our tests an imbalance of under 0.2 electron followed the gradient poorly.", "The remaining notes are on the crystal's structure and ground state.", "In r²SCAN, a gap as narrow as this crystal's is often half the real one, or less."]}, "run_times": {"this_property": ["r²SCAN single point with electric field gradients (11 atoms, 216 k-points): 19 s on 4 vCPUs (AMD EPYC).", "r²SCAN single point (11 atoms, 216 k-points): 24 s on 4 vCPUs (AMD EPYC).", "Together these used 2.9 vCPU-minutes."]}}